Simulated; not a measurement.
{"formula": "Ca3Pt3CuAs4", "space_group": "Pmmm", "property": "electric field gradients and quadrupole couplings", "method": {"name": "r²SCAN", "program": "dft", "known_error": "In our tests on 74 crystals, 83 quadrupole couplings of various elements lay typically 10% from the measured ones, and within 25% four times in five, though small ones can be far off."}, "notes": ["The gradients are for atoms at rest. Vzz is the tensor's principal value of largest size. A coupling is the size of eQVzz/h, for the isotope's tabulated quadrupole moment Q (Stone, IAEA, INDC(NDS)-0833, 2021). A site's number counts its element's sites in the structure's order.", "Spin–orbit coupling is left out, which can move the gradients at and beside Pt. In our tests it moved some heavy elements' by next to nothing, and Bi's in Bi₂Se₃ by over half."], "caution": "Some of these results are doubtful; see the notes after them.", "values": {"sites": {"Ca1": {"Vzz_1e21_V_per_m2": 1.87, "asymmetry": 0.4, "isotope": "43Ca", "quadrupole_coupling_size_MHz": 1.85, "highest_NQR_line_MHz": 0.389}, "Ca2": {"Vzz_1e21_V_per_m2": 0.16, "asymmetry": 0.73, "isotope": "43Ca", "quadrupole_coupling_size_MHz": 0.157, "highest_NQR_line_MHz": 0.032}, "Pt1": {"Vzz_1e21_V_per_m2": null}, "Pt2": {"Vzz_1e21_V_per_m2": null}, "Cu": {"Vzz_1e21_V_per_m2": -1.48, "asymmetry": 0.63, "Vzz_axis": "along b", "isotope": "63Cu", "quadrupole_coupling_size_MHz": 7.88, "highest_NQR_line_MHz": 4.2}, "As1": {"Vzz_1e21_V_per_m2": -6.24, "asymmetry": 0.08, "isotope": "75As", "quadrupole_coupling_size_MHz": 46.9, "highest_NQR_line_MHz": 23.5}, "As2": {"Vzz_1e21_V_per_m2": 18.6, "asymmetry": 0.19, "isotope": "75As", "quadrupole_coupling_size_MHz": 140, "highest_NQR_line_MHz": 70.4}}}, "structure": {"cell": {"a": 4.052, "b": 4.232, "c": 12.609}, "sites": [["Ca", "1a", 0, 0, 0], ["Ca", "2r", 0, 0.5, 0.2945], ["Pt", "1h", 0.5, 0.5, 0.5], ["Pt", "2s", 0.5, 0, 0.1889], ["Cu", "1c", 0, 0, 0.5], ["As", "2s", 0.5, 0, 0.3814], ["As", "2t", 0.5, 0.5, 0.0995]], "relaxed_in": "r²SCAN", "starting_structure": "a calculated one, made by putting other elements into a structure from the Materials Project or the Crystallography Open Database and relaxing it with the learned potential PET-OMat"}, "ground_state": {"method": "r²SCAN", "program": "dft", "energy_above_hull_meV_per_atom": 53, "magnetic_order": "none"}, "notes_on_the_results": {"notes": ["In 10²¹ V/m², Vzz comes out as −3.26 (asymmetry 0.02) at Pt1 and +34.4 (asymmetry 0.23) at Pt2. That isn't given as a value, since it's what is left of large parts that cancel, on which our codes have disagreed.", "By Löwdin's projections, Cu's d orbitals hold 9.72 electrons, and dxy + dx²−y² − (dxz + dyz)/2 − dz² is −0.12, with z along the axis of Vzz. These counts move charge from anions to cations, so they compare only between sites with like neighbours, and to about 0.03 electron. A positive imbalance makes Vzz more positive, but uneven p orbitals, which aren't counted, often outweigh it.", "At Ca1, Ca2, As1 and As2, a coarser mesh of k-points may change the gradient by up to a quarter, or by 0.04 × 10²¹ V/m² where it is small."]}, "run_times": {"this_property": ["r²SCAN single point with electric field gradients (11 atoms, 864 k-points): 24 s on 16 vCPUs (Intel Xeon).", "r²SCAN single point with electric field gradients (11 atoms, 420 k-points): 53 s on 4 vCPUs (Intel Xeon).", "r²SCAN single point (11 atoms, 420 k-points): 70 s on 4 vCPUs (Intel Xeon).", "Together these used 15 vCPU-minutes."]}}